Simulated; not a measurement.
{"formula": "La4Mg3Ir2", "space_group": "P2/m", "property": "optical response and colour of a metal", "method": {"name": "r²SCAN", "program": "dft", "known_error": "In our tests on 21 metals, its reflectance near 633 nm missed the measured one by 4 percentage points in the median, but by 19 to 28 in copper, TiN and AuAl₂, and in an earlier test by 38 in VN."}, "notes": ["The spectrum is that of independent particles, without local fields or spin–orbit coupling. The free electrons' damping isn't calculated, but taken as 0.1 eV. The transitions between bands are smeared by 0.1 eV, and their lifetimes, which would smooth peaks and dips, are left out.", "A reflectance is a flat surface's at normal incidence, and the colour is that of its mirror reflection in daylight. They and ε are means over polarisations. The film is free-standing and has that mean ε, and the sunlight is AM1.5G. The sphere is far smaller than the wavelength, and a value for a range is a mean over photon energy.", "r²SCAN misplaces the f levels of La, so the transitions from or to them are unreliable.", "The lowest plasmon is taken as the first energy at which ε₁ rises through zero with an ε₂ under 2, or under 5 if that zero is sharp. The strongest peak of energy loss can lie far higher. Over 8 eV ε₁ often grazes zero, so the plasmon can be many eV wide, and another zero could have counted. Its energy hasn't been tested against measurement."], "values": {"unscreened_plasma_energy_of_free_electrons_eV": 2.77, "least_unscreened_plasma_energy_over_polarisations_eV": 2.06, "polarisation_of_plasmon_and_onset": "in the direction in which the crystal conducts best", "lowest_plasmon_eV": 11.92, "interband_onset_eV": null, "reflectance_percent": {"450 nm": 48, "550 nm": 56, "633 nm": 56, "650 nm": 56}, "permittivity_at_633_nm": {"ε1": -3.1, "ε2": 18}, "interband_ε2": {"0.5 eV": 83, "0.75 eV": 52, "1 eV": 36, "1.25 eV": 25, "1.5 eV": 19, "2 eV": 18, "3 eV": 9.5, "5 eV": 7.2}, "plasmonic_quality_−ε1/ε2_at_633_nm": 0.17, "colour_CIELAB": {"L*": 79, "a*": -3, "b*": 7, "C*": 7}, "sunlight_absorbed_by_an_opaque_piece_percent": 41, "daylight_through_a_10_nm_film_percent": 28, "width_of_hyperbolic_range_eV": 0.0, "absorption_of_a_small_sphere_in_water_um2_per_um3": {"400 to 700 nm": 21, "700 to 1350 nm": 6.2}, "mean_interband_ε2_from_800_to_2500_nm": 39}, "structure": {"cell": {"a": 7.806, "b": 3.974, "c": 8.501, "beta": 106.78}, "sites": [["La", "2m", 0.0806, 0, 0.7163], ["La", "2m", 0.3993, 0, 0.171], ["Mg", "1b", 0, 0.5, 0], ["Mg", "2n", 0.3072, 0.5, 0.5169], ["Ir", "2n", 0.3214, 0.5, 0.8735]], "relaxed_in": "r²SCAN", "starting_structure": "a calculated one, made by putting other elements into a structure from the Materials Project or the Crystallography Open Database and relaxing it with the learned potential PET-OMat"}, "ground_state": {"method": "r²SCAN", "program": "dft", "energy_above_hull_meV_per_atom": 35, "magnetic_order": "none"}, "notes_on_the_results": {"notes": ["The free electrons' plasma energy is 2.77 eV (3.3 along b, 2.8 perpendicular to the bc plane and 2.1 along c). The plasmon is given for light polarised in the direction in which the crystal conducts best. That polarisation's ε₁ first rises through zero at 2.78 eV, but with an ε₂ of 10 that is too damped to count as a plasmon. The lowest zero that is sharp, or has little loss, is the plasmon at 11.92 eV.", "For light polarised in the direction in which the crystal conducts best, the ε₂ of the transitions between bands is already over 1 at 0.3 eV, the lowest energy that is looked at, so no onset is given. A clear window, in which it stays under 1 just above the plasmon, is looked for only where the plasmon lies under 5 eV.", "At 633 nm, depending on the polarisation, the reflectance runs from 55 to 57%, a contrast of 3 points by the unrounded values.", "The absorption of a small sphere of it in water has no strong, clear peak between 0.5 and 5 eV, but rises to 76 μm² per μm³ by 5 eV. The sphere's plasmon needs ε₁ near −3.5 and a small ε₂.", "From 3.32 eV to 3.66 eV, ε₁ is negative for one polarisation and positive for another, and that is the widest of several such stretches. But to count as hyperbolic it has to be larger in size than ε₂ in both, and no such range is 0.05 eV wide. Within that stretch it comes nearest at 3.49 eV, where ε is −0.85 + 10i along b and 0.73 + 9.2i at 37° from c."]}, "run_times": {"this_property": ["r²SCAN single point with independent-particle optics (9 atoms, 240 k-points, 120-point k-mesh for the optics, 183 bands, k·p interpolation between the k-points): 1.9 min on 4 vCPUs (AMD EPYC)."]}}